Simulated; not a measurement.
{"formula": "HfVAl2", "space_group": "P4/mmm", "property": "optical response and colour of a metal", "method": {"name": "r²SCAN", "program": "dft", "known_error": "In our tests on 21 metals, its reflectance near 633 nm missed the measured one by 4 percentage points in the median, but by 19 to 28 in copper, TiN and AuAl₂, and in an earlier test by 38 in VN."}, "notes": ["The spectrum is that of independent particles, without local fields or spin–orbit coupling. The free electrons' damping isn't calculated, but taken as 0.1 eV. The transitions between bands are smeared by 0.1 eV, and their lifetimes, which would smooth peaks and dips, are left out.", "A reflectance is a flat surface's at normal incidence, and the colour is that of its mirror reflection in daylight. They and ε are means over polarisations. The film is free-standing and has that mean ε, and the sunlight is AM1.5G. The sphere is far smaller than the wavelength, and a value for a range is a mean over photon energy.", "These are the figures of the magnetic order that is given, and can change much with that order. The plasma energy and colour can be far off if the moments are false.", "The lowest plasmon is taken as the first energy at which ε₁ rises through zero with an ε₂ under 2, or under 5 if that zero is sharp. The strongest peak of energy loss can lie far higher. Over 8 eV ε₁ often grazes zero, so the plasmon can be many eV wide, and another zero could have counted. Its energy hasn't been tested against measurement.", "The remaining notes are on the crystal's structure and ground state.", "r²SCAN can give a metal moments that are too large, or that the real one lacks, and can choose the wrong order."], "values": {"unscreened_plasma_energy_of_free_electrons_eV": 3.55, "least_unscreened_plasma_energy_over_polarisations_eV": 3.32, "polarisation_of_plasmon_and_onset": "along c", "lowest_plasmon_eV": 16.34, "interband_onset_eV": null, "reflectance_percent": {"450 nm": 52, "550 nm": 53, "633 nm": 55, "650 nm": 54}, "permittivity_at_633_nm": {"ε1": 0.48, "ε2": 22}, "interband_ε2": {"0.5 eV": 48, "0.75 eV": 37, "1 eV": 41, "1.25 eV": 37, "1.5 eV": 27, "2 eV": 21, "3 eV": 14, "5 eV": 12}, "colour_CIELAB": {"L*": 78, "a*": 1, "b*": 2, "C*": 2}, "sunlight_absorbed_by_an_opaque_piece_percent": 42, "daylight_through_a_10_nm_film_percent": 23, "width_of_hyperbolic_range_eV": 0.0, "absorption_of_a_small_sphere_in_water_um2_per_um3": {"400 to 700 nm": 15, "700 to 1350 nm": 4.8}, "mean_interband_ε2_from_800_to_2500_nm": 37}, "structure": {"cell": {"a": 4.028, "c": 4.104}, "sites": [["Hf", "1a", 0, 0, 0], ["V", "1c", 0.5, 0.5, 0], ["Al", "2e", 0, 0.5, 0.5]], "relaxed_in": "r²SCAN", "starting_structure": "a calculated one from the Alexandria database"}, "ground_state": {"method": "r²SCAN", "program": "dft", "energy_above_hull_meV_per_atom": 114, "magnetic_order": "antiferromagnetic"}, "notes_on_the_results": {"notes": ["The free electrons' plasma energy is 3.55 eV (3.3 across c and 4.0 along c). The plasmon is given for light polarised along c, where the crystal conducts best. That polarisation's ε₁ first rises through zero at 0.65 eV, but with an ε₂ of 55 that is too damped to count as a plasmon. The lowest zero that is sharp, or has little loss, is the plasmon at 16.34 eV.", "Up to 8 eV, the mean ε₂ of the transitions between bands has a local peak of 12 at 4.9 eV. For light polarised along c, the ε₂ of the transitions between bands is already over 1 at 0.3 eV, the lowest energy that is looked at, so no onset is given. A clear window, in which it stays under 1 just above the plasmon, is looked for only where the plasmon lies under 5 eV.", "At 633 nm, by axis, ε is 1.1 + 22i across c and −0.83 + 22i along c.", "Between 0.5 and 5 eV, a small sphere of it in water absorbs with its most prominent peak at 3.97 eV, where its cross-section for each volume is 42 μm² per μm³ and ε is −0.61 + 7.4i for the polarisation that absorbs most. The sphere's plasmon needs ε₁ near −3.5 and a small ε₂.", "From 2.15 eV to 2.66 eV, ε₁ is negative for one polarisation and positive for another, and that is the widest of several such stretches. But to count as hyperbolic it has to be larger in size than ε₂ in both, and no such range is 0.05 eV wide. Within that stretch it comes nearest at 2.40 eV, where ε is 1.9 + 18i across c and −2.9 + 15i along c."]}, "run_times": {"this_property": ["r²SCAN single point with independent-particle optics (8 atoms, 648 k-points, 324-point k-mesh for the optics, 107 bands, k·p interpolation between the k-points, spin-polarised): 3.2 min on 4 vCPUs (Intel Xeon)."]}}